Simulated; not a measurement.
{"step": "CH3Cl* → CH3* + Cl*", "face": "Al₃Ta(110)", "about": "Part of a network of reactions for the thermal atomic layer deposition of Al3Ta on itself. The slab was cut from the crystal at rev-vdW-DF2's lattice (a = 3.846, c = 8.550 Å), and is 8.1 Å thick, with its lowest 57% of atoms held and Al outermost. In rev-vdW-DF2 it had the lowest surface energy of 23 endings of 9 low-index faces that aren't polar, each in its smallest cell, at chemical potentials midway between those of the film's equilibria with its two neighbouring solids. In rev-vdW-DF2's tests of this slab with Cl, CO and an adatom, a finer k-mesh than the energies' moved an energy of adsorption by up to 0.01 eV (0.7%), a wider cell (where the site was the same) by 0.01 eV (0.6%), and more held layers by 0.04 eV (2.3%), where the percentages are of those energies' mean size.", "method": "Plane-wave PAW DFT in our DFT code. rev-vdW-DF2 made the structures and vibrations, from starts that learned potentials proposed, and r²SCAN+rVV10, optB88-vdW and RPBE are single points on those structures. optB88-vdW is close kin to rev-vdW-DF2, so their agreement shows little, and RPBE has no dispersion, so it binds large fragments too weakly. A star marks what is adsorbed. Each fragment is alone in its cell on a clean face, where a film that grows is crowded and rough. Energies are electronic, with no zero-point energy unless they say so. The slab is Al66Ta18, with its lowest 48 atoms held, in a cell of 1.40 nm² by 25 Å, with a dipole correction. Its k-mesh is 2×2 shifted for structures and 3×3 for energies, which are extrapolated from a Gaussian smearing of 0.2 eV. Each energy had a search for lower electronic states. rev-vdW-DF2's also tested for a magnet, and the other methods have spin only where it found one. Wavenumbers are with the slab held still, so by the reduced mass the stretch of a bond to one of its atoms is too low, by up to about half where that atom is much the lighter. Reactants and products are each at their lowest found, and apart, from runs that aren't among those timed here. Free molecules and solids were relaxed in rev-vdW-DF2 too, in cells and meshes of their own, and each method has one cutoff for them and the slab. Atoms count as bonded within 1.22 times the sum of their covalent radii plus 0.1 Å, and hollows of different stacking aren't told apart.", "search": "The learned potential PET-MAD began 18 scans and 40 guesses with the bonds half made, and refined the lowest, which it also tried at 24 other places. Another learned potential climbed from 32 copies of the lowest tops. DFT tried 4 of the lowest paths, and a lower one may exist. Moves between sites and conformers are taken to be faster than the step. One calculator jumped between all these structures, which is the likely cause of any warning on its trajectory's energy.", "known_errors": ["Against 15 barriers of small molecules on Ru, Rh, Ir and NiAl, derived from measurements (three are those of functionals that match molecular beams, one of them RPBE), the mean absolute error was 0.41 eV (46% of the mean size) in rev-vdW-DF2, 0.50 (55%) in r²SCAN+rVV10, 0.35 (39%) in optB88-vdW and 0.16 (18%) in RPBE. On average rev-vdW-DF2 put the 7 from the gas 0.56 eV (77%) too low, the 5 splittings on the surface 0.29 eV (31%) too low and the 3 recombinations 0.28 eV (22%) too high. In rev-vdW-DF2, 29 differences between them of over 0.2 eV (0.87 on average) were 58% off, and 86% had the right sign. So rev-vdW-DF2 missed our pass mark (0.2 eV and 25%, with differences under 50% off and 85% right in sign). RPBE met it. Trends between faces are barely tested. No measured case had a halogen, a precursor or a large ligand, or was on Mo or a silicide.", "A random 162 steps were searched again on PET-MAD alone, about three times as hard and from another seed. In rev-vdW-DF2 its top was over 0.1 eV lower (about 14% of a typical barrier) in 24, and that much higher in 11. Only 10 of the lower ones were converged saddles that lead to the products, and those were at most 0.5 eV lower.", "As a test of the program alone, VASP made r²SCAN+rVV10 single points on the same structures for 1099 steps of smaller fragments without spin. Its barriers differed from our DFT code's by a mean 0.004 eV (0.6% of their mean size), and by at most 0.03."], "outcome": "The top is a saddle that was converged on DFT's forces, with a negative curvature along its mode. DFT relaxations from its two sides gave the structures before and after it. Those could stop at 0.05 eV/Å, so either may be a shelf and no true minimum.", "top_above_the_reactants_eV": {"rev-vdW-DF2": 0.61, "r²SCAN+rVV10": 0.64, "optB88-vdW": 0.56, "RPBE": 0.75, "range": "0.19 eV, 30% of their mean size (0.08 eV without RPBE)"}, "top_above_the_free_molecule_eV": {"rev-vdW-DF2": 0.26, "r²SCAN+rVV10": 0.27, "optB88-vdW": 0.17, "RPBE": 0.77, "range": "0.60 eV, 163% of their mean size (0.10 eV without RPBE)", "signs": "agree"}, "reaction_energy_eV": {"rev-vdW-DF2": -1.78, "r²SCAN+rVV10": -1.82, "optB88-vdW": -1.87, "RPBE": -1.72, "range": "0.15 eV, 8% of their mean size (0.09 eV without RPBE)", "signs": "agree"}, "rates": {"about": "By transition-state theory, at kT/h over the highest in free energy of the top and the two sides, with no tunnelling, diffusion or count of equivalent paths. Where two fragments meet, a constant is per site, and is to be multiplied by both coverages. The adsorbate's atoms vibrate harmonically on a rigid slab, with imaginary modes and those under 50 cm⁻¹ raised to that, which understates the entropy of what is loosely bound.", "°C": [200, 300, 400], "forward": {"rev-vdW-DF2_zero_point_change_to_the_top_eV": -0.09, "rev-vdW-DF2_prefactor_over_the_top_at_300_°C_per_s": "1.9e+12", "log10_rate_constant_per_s": {"rev-vdW-DF2": [6.6, 7.7, 8.4], "r²SCAN+rVV10": [6.3, 7.4, 8.2], "optB88-vdW": [7.2, 8.1, 8.8], "RPBE": [5.1, 6.4, 7.4], "range": [2.1, 1.7, 1.4], "range_without_RPBE": [0.9, 0.7, 0.6]}}, "backward": {"rev-vdW-DF2_zero_point_change_to_the_top_eV": -0.01, "rev-vdW-DF2_prefactor_over_the_top_at_300_°C_per_s": "5.3e+12", "log10_rate_constant_per_s": {"rev-vdW-DF2": [-12.7, -8.2, -5.1], "r²SCAN+rVV10": [-13.4, -8.8, -5.6], "optB88-vdW": [-13.0, -8.5, -5.3], "RPBE": [-13.5, -8.9, -5.7], "range": [0.8, 0.7, 0.6], "range_without_RPBE": [0.7, 0.6, 0.5]}}, "from_the_gas": {"about": "Of an ideal gas that is trapped at every collision, and then either leaves or takes this step, on 15 sites a nm².", "collisions_per_site_and_s_at_10_Pa": [11000.0, 10000.0, 9500.0], "log10_chance_per_collision": {"rev-vdW-DF2": [-4.7, -4.2, -3.7], "r²SCAN+rVV10": [-4.9, -4.3, -3.8], "optB88-vdW": [-3.8, -3.4, -3.1], "RPBE": [-10.2, -8.7, -7.5], "range": [6.4, 5.3, 4.4], "range_without_RPBE": [1.1, 0.9, 0.7]}}}, "in_rev-vdW-DF2": {"apart": {"CH3Cl*": "Cl to 1 Al", "CH3*": "C to 1 Al", "Cl*": "Cl to 2 Al"}, "along_the_path": {"before": {"eV_against_the_top_on_the_structures_mesh": -0.63, "parting_C1–Cl5_Å": 1.8, "bonded": "Cl to 1 Al"}, "top": {"eV_against_the_top_on_the_structures_mesh": 0.0, "parting_C1–Cl5_Å": 2.35, "bonded": "Cl to 1 Al"}, "after": {"eV_against_the_top_on_the_structures_mesh": -2.22, "parting_C1–Cl5_Å": 4.05, "bonded": "C to 1 Al; Cl to 1 Al"}}, "at_the_top": {"bonds_to_the_slab_Å": {"Cl5–Al(s)": [2.35]}, "own_bonds_Å": {"C1–H2": 1.08, "C1–H3": 1.09, "C1–H4": 1.09}, "bader_charge_e": -0.58, "bader_charges_e": {"C1": -0.09, "H2": 0.05, "H3": 0.06, "H4": 0.04, "Cl5": -0.65}, "work_function_eV": {"clean": 4.01, "with_it": 4.17}, "moment_of_the_cell_μB": 0.6, "largest_move_of_a_slab_atom_Å": 0.17, "wavenumbers_cm-1": "307i 48 62 76 119 185 200 615 714 857 1339 1357 2999 3178 3203", "structure_Å": "C1 0.00 0.00 2.49; H2 0.97 0.17 2.04; H3 -0.15 0.26 3.54; H4 -0.88 -0.10 1.86; Cl5 0.40 -2.32 2.52; Al(s) 0.51 -2.38 0.17"}}, "notes": ["The top's structure and vibrations were found without spin. Its single point has spin, which lowers it by 0.02 eV in rev-vdW-DF2.", "No barrier was sought between the gas and its adsorbed state."], "run_times": ["a search for a fragment's poses with the learned potential PET-MAD (89 atoms): 166 s on 16 vCPUs (AMD EPYC).", "a search for a step's saddles with the learned potential PET-MAD (89 atoms): 836 s on 16 vCPUs (Intel Xeon).", "rev-vdW-DF2 search for a saddle and its ends in our DFT code, with the learned potential PET-MAD choosing the steps, 2 runs (89 atoms): 765 to 3,226 s each on 16 vCPUs (AMD EPYC, Intel Xeon).", "rev-vdW-DF2 relaxation of a slab in our DFT code (84 atoms): 35 s on 16 vCPUs (AMD EPYC).", "rev-vdW-DF2 single point on a slab in our DFT code, with a search for lower electronic states, 3 runs (84 to 89 atoms): 18 to 358 s each on 16 vCPUs (AMD EPYC).", "r²SCAN+rVV10 single point on a slab in our DFT code, with a search for lower electronic states, 2 runs (84 to 89 atoms): 126 to 975 s each on 16 vCPUs (AMD EPYC, Intel Xeon).", "optB88-vdW single point on a slab in our DFT code, with a search for lower electronic states, 2 runs (84 to 89 atoms): 29 to 784 s each on 16 vCPUs (AMD EPYC, Intel Xeon).", "RPBE single point on a slab in our DFT code, with a search for lower electronic states, 2 runs (84 to 89 atoms): 28 to 178 s each on 16 vCPUs (AMD EPYC).", "searches for saddles and their ends with a learned potential, and not DFT (89 atoms): 53 s on one shared H100.", "rev-vdW-DF2 force constants of an adsorbate by finite differences in our DFT code (89 atoms): 1,146 s on 16 vCPUs (Intel Xeon)."]}